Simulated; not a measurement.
{"formula": "Rb5AuO2S", "space_group": "P4/mmm", "property": "relaxed structure and formation energy", "method": {"name": "r²SCAN+rVV10", "program": "dft"}, "notes": ["The values with spin–orbit coupling rest on a further run, with no atom moved. All the others leave it out.", "The hull is built from a list of measured and predicted phases of these elements, in the same method. Most of those were relaxed by a learned potential and then loosely by DFT, which in a few left the potential's cell as it was.", "In our tests the cohesive energies of 22 transition metals missed by 0.4 eV per atom on average, and a compound carries its elements' errors in proportion.", "A label such as Rb1 counts that element's sites, in the structure's order.", "The formation energy is relative to bcc Rb, fcc Au, O₂ molecules and orthorhombic S₈.", "Our list of phases has no other structure of this formula, so none was compared.", "In our tests on compounds of Rh, Ir, Pd, Pt or Au with oxygen or a halogen, the gap in r²SCAN+rVV10 was typically 30 to 50% narrower than HSE06's, which may itself be too wide.", "With spin–orbit coupling a gap in r²SCAN+rVV10 is usually too narrow, so it needn't be nearer the real one than the gap without."], "structure": {"cell": {"a": 5.468, "c": 9.296}, "sites": [["Rb", "1a", 0, 0, 0], ["Rb", "4i", 0, 0.5, 0.2477], ["Au", "1b", 0, 0, 0.5], ["O", "2g", 0, 0, 0.2854], ["S", "1c", 0.5, 0.5, 0]], "relaxed_in": "r²SCAN+rVV10", "before_relaxation": {"source": "a guess, made by putting other elements into a structure that a learned potential had relaxed, and scaling its cell", "space_group": "P4/mmm", "cell": {"a": 5.61, "c": 9.145}, "sites": [["Rb", "1a", 0, 0, 0], ["Rb", "4i", 0, 0.5, 0.2552], ["Au", "1b", 0, 0, 0.5], ["O", "2g", 0, 0, 0.3017], ["S", "1c", 0.5, 0.5, 0]]}}, "values": {"formation_energy_eV_per_atom": -1.152, "energy_above_hull_meV_per_atom": 20, "cohesive_energy_eV_per_atom": 3.01, "band_gap_eV": 1.35, "gap_is_direct": false, "least_direct_gap_eV": 1.44, "density_g_per_cm3": 4.11, "volume_Å3_per_atom": 30.88, "magnetic_order": "none", "formation_energy_with_spin_orbit_eV_per_atom": -1.152, "band_gap_with_spin_orbit_eV": 1.22, "least_direct_gap_with_spin_orbit_eV": 1.39, "dimensions_of_bonding": 3, "is_polar": false, "nearest_neighbours_Å": {"Au–O": 2.0, "Rb–O": 2.65, "Rb–S": 3.57}, "neighbours": {"Rb1": "2 O at 2.65 Å (180° apart), 8 Rb at 3.57 Å and 4 S at 3.87 Å [RbO₂S₄ octahedron, uneven bonds]", "Rb2": "2 O at 2.76 Å (165° apart), 2 Rb at 3.57 Å and 2 S at 3.57 Å [RbO₂S₂, with angles of 95, 100 and 165°]", "Au": "2 O at 2.00 Å (180° apart)", "O": "1 Au at 2.00 Å and 5 Rb (1 at 2.65 and 4 at 2.76 Å) [OAuRb₅ octahedron, angles 83 to 97°]", "S": "12 Rb (8 at 3.57 and 4 at 3.87 Å) [SRb₁₂ cuboctahedron]"}, "shortest_distances_of_other_pairs_Å": {"Rb–Au": 3.6}, "lowest_mixture_of_other_formulas": [{"formula": "Rb3AuO2", "space_group": "P2_1/c", "share_of_atoms": 0.667, "formation_energy_eV_per_atom": -1.143, "structure_is_by_analogy": true}, {"formula": "Rb2S", "space_group": "Fm-3m", "share_of_atoms": 0.333, "formation_energy_eV_per_atom": -1.227, "structure_is_from": "the Materials Project"}], "energy_above_that_mixture_meV_per_atom": 20}, "notes_on_the_results": {"notes": ["DFT reaches this structure both by itself and after a learned potential has taken the relaxation's first steps. No distortion of lower symmetry was looked for, except any that an order of spins or orbitals brings, so the crystal may be unstable against one.", "No moments survive from a start with parallel spins.", "The band gap is indirect, from Z to X. The least direct gap lies at X."], "on_the_method": {"known_error": "On compounds with a large volume per atom in our tests, it missed measured formation enthalpies by 0.06 eV per atom and volumes by 1.7% on average. Its competing phases and elements may have used any of our builds. Put on one zero, their energies agreed within 0.13 meV per atom in nine of ten, but about one magnetic run in fifty ended in another state."}}, "run_times": {"relaxation_and_ground_state": ["The learned potential PET-MAD, first guess at the structure, which DFT may not use (9 atoms): 14 s on 4 vCPUs (Intel Xeon).", "r²SCAN+rVV10 single point, 4 runs (9 atoms): from 11 s (36 k-points) to 18 s (36 k-points, spin-polarised) on 4 vCPUs (Intel Xeon), summing to 58 s.", "r²SCAN+rVV10 relaxation, 2 runs (9 atoms, 36 k-points): 14 s (6 steps) and 21 s (5 steps) on 4 vCPUs (Intel Xeon).", "r²SCAN+rVV10 single point with band energies, 2 runs (9 atoms, 36 k-points): 10 s (bands at 19 k-points) and 11 s (bands at 43 k-points) on 4 vCPUs (Intel Xeon).", "r²SCAN+rVV10+SOC single point with band energies, 2 runs (9 atoms, 36 k-points): 8 s (bands at 11 k-points) and 11 s (with a search for the band edges over many further k-points) on 16 vCPUs (Intel Xeon).", "Together these used 14 vCPU-minutes."]}}